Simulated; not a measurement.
{"formula": "Ba2HfAs3", "space_group": "Cmcm", "property": "Bader charges", "method": {"name": "r²SCAN+rVV10, with Bader's analysis of the density", "program": "our DFT code", "known_error": "In our tests on over 100 crystals, our DFT code's and VASP's mean charges of an element differed by 0.01 e in the median, and by about 0.3 e at most, in perchlorates, where our DFT code's match a calculation with all the electrons."}, "notes": ["Sites are numbered by element in the order of the structure's list, and are given only where an element's atoms differ by 0.05 e or more.", "A Bader charge is not an oxidation state: in a salt it's usually smaller, and in an alloy it also counts how the atoms share the space.", "Our own script averages the atoms' charges, and gives any maximum of the density on a bond between two like atoms of a non-metal or metalloid to those atoms.", "Electrons between the atoms, as in an electride, count as an atom's unless the density has a maximum there.", "The values leave out spin–orbit coupling."], "structure": {"cell": {"a": 12.665, "b": 9.236, "c": 6.146}, "sites": [["Ba", "8g", 0.1494, 0.1674, 0.25], ["Hf", "4c", 0, 0.5976, 0.25], ["As", "4c", 0, 0.8696, 0.25], ["As", "8e", 0.3442, 0, 0]], "relaxed_in": "r²SCAN+rVV10", "starting_structure": "a calculated one from the Alexandria database"}, "values": {"mean_charges_e": {"Ba": 1.33, "Hf": 1.69, "As": -1.45}, "charges_of_unlike_sites_e": {"As1": -1.62, "As2": -1.36}, "mean_basin_volumes_Å3": {"Ba": 28.8, "Hf": 15.7, "As": 35.5}}, "ground_state": {"method": "r²SCAN+rVV10", "program": "our DFT code", "energy_above_hull_meV_per_atom": 8, "magnetic_order": "none"}, "run_times": {"this_property": ["Our DFT code, r²SCAN+rVV10 single point with Bader charges (12 atoms, 240 k-points): 18 s on 16 vCPUs (AMD EPYC)."]}}